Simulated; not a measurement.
{"formula": "CaRu2As2", "space_group": "I4/mmm", "property": "optical response and colour of a metal", "method": {"name": "r²SCAN", "program": "dft", "known_error": "In our tests on 21 metals, its reflectance near 633 nm missed the measured one by 4 percentage points in the median, but by 19 to 28 in copper, TiN and AuAl₂, and in an earlier test by 38 in VN."}, "notes": ["The spectrum is that of independent particles, without local fields or spin–orbit coupling. The free electrons' damping isn't calculated, but taken as 0.1 eV. The transitions between bands are smeared by 0.1 eV, and their lifetimes, which would smooth peaks and dips, are left out.", "A reflectance is a flat surface's at normal incidence, and the colour is that of its mirror reflection in daylight. They and ε are means over polarisations. The film is free-standing and has that mean ε, and the sunlight is AM1.5G. The sphere is far smaller than the wavelength, and a value for a range is a mean over photon energy.", "The lowest plasmon is taken as the first energy at which ε₁ rises through zero with an ε₂ under 2, or under 5 if that zero is sharp. The strongest peak of energy loss can lie far higher. Over 8 eV ε₁ often grazes zero, so the plasmon can be many eV wide, and another zero could have counted. Its energy hasn't been tested against measurement."], "values": {"unscreened_plasma_energy_of_free_electrons_eV": 3.82, "least_unscreened_plasma_energy_over_polarisations_eV": 3.4, "polarisation_of_plasmon_and_onset": "along c", "lowest_plasmon_eV": 18.54, "interband_onset_eV": null, "reflectance_percent": {"450 nm": 45, "550 nm": 46, "633 nm": 47, "650 nm": 47}, "permittivity_at_633_nm": {"ε1": 5.7, "ε2": 17}, "interband_ε2": {"0.5 eV": 12, "0.75 eV": 14, "1 eV": 13, "1.25 eV": 16, "1.5 eV": 15, "2 eV": 17, "3 eV": 10, "5 eV": 9.3}, "colour_CIELAB": {"L*": 74, "a*": 0, "b*": 1, "C*": 1}, "sunlight_absorbed_by_an_opaque_piece_percent": 52, "daylight_through_a_10_nm_film_percent": 27, "width_of_hyperbolic_range_eV": 0.0, "absorption_of_a_small_sphere_in_water_um2_per_um3": {"400 to 700 nm": 16, "700 to 1350 nm": 6.6}, "mean_interband_ε2_from_800_to_2500_nm": 14}, "structure": {"cell": {"a": 4.179, "c": 10.366}, "sites": [["Ca", "2a", 0, 0, 0], ["Ru", "4d", 0, 0.5, 0.25], ["As", "4e", 0, 0, 0.3664]], "relaxed_in": "r²SCAN", "starting_structure": "a calculated one from the Materials Project"}, "ground_state": {"method": "r²SCAN", "program": "dft", "energy_above_hull_meV_per_atom": 0, "magnetic_order": "none"}, "notes_on_the_results": {"notes": ["The DFT code found the electrons' ground state again for the spectrum, with its own PAW datasets, at the structure that an earlier build had relaxed. The spectrum's ε₁ includes, at each photon energy, the part from the empty bands above those that are summed, and from the atoms' cores where their datasets allow that.", "The free electrons' plasma energy is 3.82 eV (3.4 across c and 4.5 along c). The plasmon is given for light polarised along c, where the crystal conducts best. That polarisation's ε₁ first rises through zero at 1.64 eV, but with an ε₂ of 8.0 that is too damped to count as a plasmon. The lowest zero that is sharp, or has little loss, is the plasmon at 18.54 eV.", "Up to 8 eV, the mean ε₂ of the transitions between bands has local peaks of 18 at 1.8 eV and 10 at 4.5 eV. For light polarised along c, the ε₂ of the transitions between bands is already over 1 at 0.3 eV, the lowest energy that is looked at, so no onset is given. A clear window, in which it stays under 1 just above the plasmon, is looked for only where the plasmon lies under 5 eV.", "At 633 nm, depending on the polarisation, it reflects 49% across c and 43% along c, a contrast of 6 points.", "Between 0.5 and 5 eV, a small sphere of it in water absorbs with its most prominent peak at 3.52 eV, where its cross-section for each volume is 29 μm² per μm³ and ε is 0.08 + 9.2i for the polarisation that absorbs most. By 5 eV that cross-section has risen further, to 48. The sphere's plasmon needs ε₁ near −3.5 and a small ε₂.", "From 6.38 eV to 8 eV, the highest that is looked at, ε₁ is negative for one polarisation and positive for another, and that is the widest of several such stretches. But to count as hyperbolic it has to be larger in size than ε₂ in both, and no such range is 0.05 eV wide. Within that stretch it comes nearest at 7.84 eV, where ε is 1.1 + 5.7i across c and −2.2 + 7.6i along c.", "ε₁ only grazes zero at the plasmon of 18.54 eV, so a small change in ε₁ would remove that crossing. At energies just above the plasmon it stays under 0.01, and it turns negative again at 18.62 eV. Its widest positive stretch after that is from 19.62 eV to the spectrum's end, at 24.00 eV."]}, "run_times": {"this_property": ["r²SCAN single point with independent-particle optics (5 atoms, 864 k-points, 44 empty bands, k·p interpolation between the k-points): 13 s on 16 vCPUs (Intel Xeon)."]}}